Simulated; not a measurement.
{"title": "Selective deposition: binding and first reactions of MoCl₅ [molybdenum pentachloride] on bare cubic TaN(100), distorted", "notation": "A star marks what is bound to the surface.", "series": [{"series": "Selective deposition: MoCl₅ [molybdenum pentachloride] on each surface", "what_changes": "the surface"}, {"series": "Selective deposition: each precursor on bare cubic TaN(100), distorted", "what_changes": "the precursor"}], "method": {"slab": "The slab was cut from the bulk crystal, with 3 atomic layers. The lowest is held at the bulk's places. The best arrangements from annealing with the learned potential PET-MAD-S were at most 0.01 eV lower in DFT. For this record DFT relaxed all but the 32 held atoms of the slab's 96 (Ta₄₈N₄₈), in a periodic cell of 12.41 by 12.41 Å at 90° (1.54 nm²) that is 25 Å high.", "dft": "Plane-wave PAW DFT, with a cutoff of 510 eV (around which the plane waves fade out), a 3×3 mesh of k-points centred on Γ, Gaussian smearing of 0.2 eV and a dipole correction. Each gas is one molecule in a box, at the same cutoff. Structures were converged on r²SCAN+rVV10's own forces, to 0.03 eV/Å unless a doubt says otherwise, by our optimiser, in which a learned potential only chooses the next point. Each energy is then a single point with a search for lower electronic states, magnetic ones included. The values in optB88-vdW, rev-vdW-DF2 and RPBE are such single points on r²SCAN+rVV10's structures, and not those methods' own minima or saddles. RPBE has no dispersion term, so can put a state that dispersion binds, as it does a large adsorbed molecule, far too high.", "search_for_poses": "Poses of the whole molecule were proposed by the learned potential PET-MAD-S 1.6.0 and another learned potential, from 208 starts and by brief heating. DFT relaxed 6 of the lowest. The bound state is the lowest that stayed whole, of those and of the reactions' own starts, and a lower one may exist.", "search_for_reactions": "The sorts of reaction were chosen by rule, from the molecule's groups and the face's sites. Each was searched with the potential PET-MAD (PET-MAD-S 1.6, learned from r²SCAN without spin), with D3(BJ) added, from many docked starts at a few sites of each kind and from the lowest poses, by climbing from half-made bonds and by driving them. It would flatten this face, so its forces on the face's atoms were shifted to vanish at DFT's structure. DFT followed the likeliest paths of the likeliest sorts, going by their tops and by how firmly their products are held. A product is its own path's, where one was joined, and a lower one may lie at another site. No barrier was searched for between the gas, the bound state and a path's own start. A lower path, or another reaction altogether, may exist.", "warnings": "The optimiser's points go through the program's interface for dynamics, which can warn of a trajectory's energy whenever the search jumps to an unrelated structure. A real change of electronic state at a given structure shows against its single point, and is then listed as a doubt.", "states": "All of these are r²SCAN+rVV10's, unless a key names another method. An atom's number is its place in the cell, and a bonded neighbour is any atom within about 1.3 times the sum of the covalent radii, which at a saddle can be a mere contact. Energies count from the surface before the step, with any arriving gas far away. An imaginary wavenumber is from DFT's curvature along a direction that the optimiser's model gave, so its size is a lower limit. Atoms' moments are Hirshfeld's. Where a molecule has no bound empty level, its LUMO is a state of its box. A d band's centre is taken from 10 eV below the Fermi level to 5 eV above. The dipole is the whole cell's, and is positive where its positive end is on top. Positions are those of the molecule and the atoms that hold it, with the vacuum along +z."}, "known_errors": ["This method's transition states missed our check against measurements: r²SCAN+rVV10 put 18 of 19, mostly of small molecules on silicon and metals, lower against the gas than experiments do, and was off by 0.38 eV on average (76% of their mean size, or 3.7 decades in a rate at 250 °C), and rev-vdW-DF2 by 0.30 eV (59%). A second check judged r²SCAN+rVV10's mean errors by pass marks that we fixed beforehand. Its measurements are mostly of small molecules, and its desorptions mostly of weakly bound ones, near 200 K. The 55 free-energy barriers to desorption from metals were 22% off, mostly too high, which passes, but is no better than guessing one value for all (rev-vdW-DF2 was 30% off, mostly too low, and misses). Without Au and Ag r²SCAN+rVV10's error is 32%, which would miss. The 31 on bare oxides and graphite were 18% off, which passes (rev-vdW-DF2 was 29% off, and misses). The 20 prefactors of desorption were 1.5 decades off, mostly too high, which only just passes, but is no better than guessing one value for all. The 16 free-energy barriers to a first reaction on metals were 26% off, mostly too low, which misses (rev-vdW-DF2 was 26% off, mostly too low, and misses). The 14 free-energy barriers to a layer's decomposition on metals were 51% off, mostly too high, which misses, and is no better than guessing one value for all (rev-vdW-DF2 was 50% off, and misses). The worst was four times too high, in a perfect layer that left its fragments no free site, and 3 more layers gave no value. The 10 chances that a precursor reacts at a collision were 4.2 decades off, too high in 8, which misses, and is no better than guessing one value for all (rev-vdW-DF2 was 4.0 decades off, too high in 8, and misses). About half of those references are our estimates from the dose that saturates a face, whereas the calculation is for its best site. The 12 chances that H₂ or CH₄ reacts at a collision with a metal were 1.6 decades off, too high in 12, which passes (rev-vdW-DF2 was 1.0 decades off, too high in 10, and passes). The 43 full layers' densities were 27% off, which misses. On metals the outcome was right for 42 of 43 molecules that react on heating, and 18 of 27 that leave whole, which misses. Another 5 of its slowest cases hadn't ended. No rate was checked for a precursor of Mo, Ru or Hf, on a native oxide, or for any precursor on a layer.", "In r²SCAN+rVV10, 39 bound states moved by 0.02 eV on average (1% of the binding), and by 0.2 eV at most. The tops of 34 fastest reactions moved by 0.11 eV (11% of the barrier): four were lower by 0.1 to 0.5 eV, and three were higher, the worst by 0.8 and 1.2 eV. Once a slower reaction's top fell by 0.5 eV, which made it the fastest. Both searches share their potentials and their rules for sites, so they can miss the same path.", "Outside the rates, energies are electronic ones, extrapolated to no smearing, with no zero-point, thermal or entropy terms and no spin–orbit coupling. They hold for this slab and coverage, and the slab's size wasn't varied for this case.", "The face is one ideal slab, without steps, defects or impurities other than any that its description names, and it carries one such molecule in each cell.", "These are calculated steps on ideal slabs, and no forecast of whether or where a film grows, even where the methods agree. A rule that we built on such steps called 22 of 50 published cases of selective deposition rightly (44%), where always saying “no selectivity” gets 25.", "The TaN(100) slab isn't in its lowest form. The values here count from the slab as it was prepared, unless they say otherwise. We didn't test whether a state has taken a lower form.", "Our TaN(100) has only three planes, which may be too few. "], "doubts": ["Real cubic TaN has vacancies. This perfect, thin slab distorts, which lifts one top N in four and lowers the energy by about 0.17 eV for each top Ta. That pattern is this cell's, not a measured one, and an adsorbate can change it.", "Some of these results are doubtful; see the notes after them."], "binding": {"value": {"quantity": "adsorption energy, which is negative where it binds. With its sign turned it's the barrier to desorption, if none lies in the way of adsorption", "eV": {"r²SCAN+rVV10": -8.25, "optB88-vdW": -7.48, "rev-vdW-DF2": -7.06, "RPBE": -5.55}, "agreement": "The slab's 3 methods with dispersion agree on the sign, and span 1.19 eV, or 14% of r²SCAN+rVV10's value. RPBE, without dispersion, has the same sign as r²SCAN+rVV10."}, "relaxed_poses_above_the_lowest_in_r²SCAN+rVV10_eV": "0.00, 0.26, 0.26, 0.27, 0.42, 1.64. These are the relaxations' own energies, before any search for a lower magnetic state.", "held_by": "4 bonds between its Cl and the face's Ta and 1 bond between its Mo and the face's N", "shortest_distances_Å": {"its Cl to the face's Ta": 2.41, "its Mo to the face's N": 2.25}, "its_most_stretched_bond": "Mo–Cl, by 12%", "states": {"the surface alone": {"bonded_neighbours_Å": {"Ta65": "N49 2.13, N81 2.15, N84 2.21, N93 2.26, N96 2.31", "Ta66": "N50 2.13, N81 2.15, N82 2.21, N93 2.26, N94 2.31"}, "bader_charges_e": {"Ta65": 1.81, "Ta66": 1.81}, "moments_muB": {"cell": 0.01, "Ta65": -0.01, "Ta66": 0.03}, "work_function_eV": 3.34, "d_band_centres_from_the_fermi_level_eV": {"Ta65": -0.02, "Ta66": -0.01}, "dipole_e_Å": 0.37}, "the free molecule": {"bonded_neighbours_Å": {"Mo97": "Cl102 2.22, Cl101 2.24, Cl98 2.24, Cl100 2.31, Cl99 2.31"}, "bader_charges_e": {"Mo97": 2.08}, "moments_muB": {"molecule": 1.0, "Mo97": 0.79}, "homo_lumo_gap_eV": {"r²SCAN+rVV10": 0.49}}, "the bound molecule": {"bonded_neighbours_Å": {"Ta65": "N49 2.01, N84 2.11, N81 2.23, N96 2.39, N93 2.50, Cl99 2.42", "Ta66": "N50 2.01, N93 2.03, N81 2.24, N94 2.38, N82 2.71, Cl101 2.41", "Mo97": "N81 2.25, Cl102 2.39, Cl101 2.49, Cl99 2.49, Cl98 2.51, Cl100 2.53"}, "bader_charges_e": {"Ta65": 2.1, "Ta66": 2.12, "Mo97": 1.25, "sum over the atoms from the gas": -1.8}, "moments_muB": {"cell": 1.08, "Ta65": -0.12, "Ta66": -0.11, "Mo97": 0.64}, "work_function_eV": 4.98, "dipole_e_Å": -1.08}}, "vibrations": {"method": "r²SCAN+rVV10, harmonic, with imaginary wavenumbers written as negative", "moving_atoms": "Cl5MoN", "zero_point_energy_less_the_reactants_eV": 0.04, "wavenumbers_per_cm": [479, 442, 418, 345, 313, 305, 281, 277, 254, 240, 218, 211, 167, 162, 159, 137, 114, 106, 80, 74, 70]}, "positions_Å": "N49 4.61 4.79 8.95; N50 4.70 7.64 8.94; Ta65 4.81 4.56 10.94; Ta66 4.50 7.45 10.93; Ta69 7.88 4.57 10.33; Ta70 7.86 7.84 10.30; N81 6.31 6.18 10.60; N82 6.29 9.39 10.35; N84 6.20 3.06 10.41; N93 2.95 6.19 10.59; N94 3.07 9.28 10.39; N96 3.08 3.00 10.38; Mo97 5.94 6.17 12.82; Cl98 7.82 4.50 12.79; Cl99 4.19 4.46 13.28; Cl100 7.80 7.88 12.76; Cl101 4.35 8.03 13.27; Cl102 6.28 6.17 15.19"}, "notes_on_the_binding": ["In optB88-vdW the atoms' moments differ much from r²SCAN+rVV10's in the surface alone and the bound molecule.", "In rev-vdW-DF2 the atoms' moments differ much from r²SCAN+rVV10's in the surface alone and the bound molecule.", "In RPBE the atoms' moments differ much from r²SCAN+rVV10's in the surface alone and the bound molecule."], "reactions": [{"sort": "scission of its Mo–Cl bond", "equation": "MoCl₅ → MoCl₄* + Cl*", "outcome": "DFT joined no sound path from the reactants to the product. Nor did it find a saddle near the proposed top.", "doubts": ["Some of these results are doubtful; see the notes after them."], "values": [{"quantity": "barrier, from the bound molecule to the constrained top", "eV": {"r²SCAN+rVV10": 0.86, "optB88-vdW": 0.74, "rev-vdW-DF2": 0.47, "RPBE": 1.04}, "agreement": "The slab's 3 methods with dispersion span 0.39 eV, or 45% of r²SCAN+rVV10's value."}, {"quantity": "energy of the constrained top, from the reactants apart", "eV": {"r²SCAN+rVV10": -7.39, "optB88-vdW": -6.74, "rev-vdW-DF2": -6.59, "RPBE": -4.52}, "agreement": "The slab's 3 methods with dispersion agree on the sign, and span 0.80 eV, or 11% of r²SCAN+rVV10's value. RPBE, without dispersion, has the same sign as r²SCAN+rVV10."}, {"quantity": "reaction energy with all the products on the surface, from the reactants apart", "eV": {"r²SCAN+rVV10": -8.53, "optB88-vdW": -7.77, "rev-vdW-DF2": -7.67, "RPBE": -5.43}, "agreement": "The slab's 3 methods with dispersion agree on the sign, and span 0.86 eV, or 10% of r²SCAN+rVV10's value. RPBE, without dispersion, has the same sign as r²SCAN+rVV10."}], "notes": ["In optB88-vdW the atoms' moments differ much from r²SCAN+rVV10's in the surface before the step, the surface after the step and the constrained top.", "In rev-vdW-DF2 the atoms' moments differ much from r²SCAN+rVV10's in the surface before the step, the surface after the step and the constrained top.", "In RPBE the atoms' moments differ much from r²SCAN+rVV10's in the surface before the step and the constrained top."], "states": [{"state": "the constrained top", "lengths_Å": {"Mo97–Cl100": 3.07, "Cl100–Ta65": 2.49}, "bonded_neighbours_Å": {"Ta65": "N81 2.18, N84 2.19, N96 2.22, N93 2.33, N49 2.40, Cl100 2.49", "Mo97": "N84 2.22, Cl99 2.34, Cl98 2.44, Cl102 2.50, Cl101 2.56", "Cl100": "Ta65 2.49, Ta77 2.95"}, "bader_charges_e": {"Ta65": 2.02, "Mo97": 1.19, "Cl100": -0.63}, "moments_muB": {"cell": 0.51, "Ta65": 0.01, "Mo97": 0.0, "Cl100": 0.0}, "work_function_eV": 4.69, "dipole_e_Å": -0.81}, {"state": "the surface after the step", "is": "a minimum", "energy_eV": -8.53, "lengths_Å": {"Mo97–Cl99": 5.33, "Mo97–Ta72": 3.33, "Cl99–Ta71": 2.38}, "bonded_neighbours_Å": {"Ta71": "N82 2.19, N83 2.20, N87 2.26, N55 2.28, N86 2.30, Cl99 2.38", "Ta72": "N87 2.15, N83 2.19, N56 2.23, N84 2.27, N88 2.35, Cl101 2.47", "Mo97": "N84 2.08, Cl98 2.42, Cl100 2.42, Cl101 2.50, Cl102 2.53", "Cl99": "Ta71 2.38"}, "bader_charges_e": {"Ta71": 2.07, "Ta72": 1.94, "Mo97": 1.11, "Cl99": -0.65, "sum over the atoms from the gas": -2.02}, "moments_muB": {"cell": 0.48, "Ta71": 0.01, "Ta72": 0.01, "Mo97": 0.02, "Cl99": 0.0}, "work_function_eV": 4.15, "dipole_e_Å": -0.33, "other_bonds_since_the_reactants": "Ta65–Cl100, Ta68–Cl98, Ta69–Cl102, Ta72–Cl101 and N84–Mo97 formed"}], "positions_Å": {"the constrained top": "N49 4.65 4.81 8.24; Ta65 4.62 4.58 10.63; Ta68 4.70 1.57 10.55; Ta69 7.74 4.83 10.27; Ta72 7.74 1.41 10.26; Ta77 1.50 4.69 10.25; N81 6.07 6.21 10.55; N84 6.24 3.13 10.35; N93 3.07 6.28 10.26; N96 3.06 3.05 10.23; Mo97 5.77 3.08 12.53; Cl98 4.09 1.34 12.86; Cl99 5.64 3.37 14.84; Cl100 3.19 4.74 12.67; Cl101 7.66 4.80 12.72; Cl102 7.71 1.52 12.73", "the surface after the step": "N49 4.62 4.81 8.20; Ta65 4.68 4.64 10.50; Ta68 4.68 1.59 10.51; Ta69 7.74 4.82 10.26; Ta71 7.67 -1.52 10.40; Ta72 7.74 1.37 10.29; N81 6.08 6.26 10.55; N84 6.28 3.11 10.32; N93 3.05 6.23 10.31; N96 3.03 3.12 10.30; Mo97 5.84 3.16 12.35; Cl98 4.19 1.48 12.91; Cl99 7.95 -1.73 12.76; Cl100 4.18 4.82 12.89; Cl101 7.73 1.56 12.75; Cl102 7.70 4.83 12.76"}, "notes_on_the_results": {"doubts": ["Its top is no saddle, but a structure on the way that stands in for one, so it's rough.", "The single point of the surface before the step has a force of 0.10 eV/Å, where the run that made its structure had 0.03. That run had no spin, and the single point has moments.", "The program warned of the electronic state or energy of the surface after the step (unconfirmed state)."]}}], "rates": {"about": "Rates are by transition-state theory, from each named method's energies on r²SCAN+rVV10's structures, with a value for each temperature. The spread is the range of the methods' logarithms. rev-vdW-DF2 and optB88-vdW are close kin, so their agreement shows little. Gases are ideal, with their translation, rigid rotation, symmetry number and spin. Calculated vibrations are r²SCAN+rVV10's harmonic ones, of the whole molecule and of the surface's light atoms that it engages. A small imaginary one counts as real, and any under 50 cm⁻¹ is raised to that. Estimated vibrations come from a rule of ours, which turns a gas's rigid motions into soft vibrations and is fitted to calculated ones, so their prefactors are only typical ones. On 919 calculated states, most of them outside that fit, it misses the free energy's thermal part by 12% on average (about 13-fold in a rate at 280 °C), and by far more with bulky ligands, so it's shifted to match a like calculated state where there is one. Every site is taken to cover 0.2 nm², to match the calculated one, to ignore its neighbours and to trap each molecule that strikes it while it's empty. Desorption follows from that by detailed balance. “At once” marks a constant over kT/h, about 10¹³ s⁻¹, where this theory fails and no spread is given. A reaction's rate is how fast an unreacted site is converted for good, if that were its only reaction. A product can fall back until its by-product leaves, or until a further step uses it up, which is assumed to take a second. Only the time that a site spends unreacted is counted, so a rate can exceed that step's. The rate includes the wait for a molecule, so it can't exceed the collisions, and methods that all reach that limit may still differ on the barrier. Tunnelling, other conformers and a weakly bound molecule's free gliding are left out, so the spread isn't the whole error. These are single steps on an ideal face, and not rates of growth.", "celsius": [150, 250, 350, 450], "gas_pressure_Pa": 10, "log10_collisions_with_a_site_per_second": [4.2, 4.1, 4.1, 4.1], "the_whole_molecule": {"vibrations": "calculated", "entropy_of_adsorption_J_per_mol_K_at_250_C_and_1_bar": -220, "desorption": {"log10_prefactor_per_second_at_250_C": 19.4, "arrhenius_activation_energy_eV_at_250_C": {"r²SCAN+rVV10": 8.14, "rev-vdW-DF2": 6.95, "optB88-vdW": 7.37}, "log10_rate_constant_per_second": {"r²SCAN+rVV10": [-77.6, -59.0, -46.4, -37.4], "rev-vdW-DF2": [-63.4, -47.5, -36.8, -29.1], "optB88-vdW": [-68.4, -51.6, -40.2, -32.0], "spread": [14.2, 11.5, 9.6, 8.3]}}, "log10_share_of_sites_taken_if_it_did_not_react": {"r²SCAN+rVV10": [0.0, 0.0, 0.0, 0.0], "rev-vdW-DF2": [0.0, 0.0, 0.0, 0.0], "optB88-vdW": [0.0, 0.0, 0.0, 0.0], "spread": [0.0, 0.0, 0.0, 0.0]}}, "reactions": [{"equation": "MoCl₅ → MoCl₄* + Cl*", "note": "A constrained structure stands in for its transition state, so its rate is rough. By r²SCAN+rVV10 at 250 °C its product mostly falls back, so its rate rests on the assumed further step, and would be higher if that is quicker.", "vibrations": "calculated and estimated", "over_its_transition_state_from_the_bound_molecule": {"log10_prefactor_per_second_at_250_C": 12.6, "arrhenius_activation_energy_eV_at_250_C": {"r²SCAN+rVV10": 0.91, "rev-vdW-DF2": 0.52, "optB88-vdW": 0.79}, "log10_rate_constant_per_second": {"r²SCAN+rVV10": [1.8, 3.8, 5.3, 6.3], "rev-vdW-DF2": [6.4, 7.6, 8.4, 9.0], "optB88-vdW": [3.2, 5.0, 6.2, 7.1], "spread": [4.6, 3.8, 3.1, 2.7]}}, "log10_reverse_rate_constant_per_second": {"r²SCAN+rVV10": [-1.0, 1.7, 3.5, 4.9], "rev-vdW-DF2": [-0.3, 2.2, 4.0, 5.3], "optB88-vdW": [0.3, 2.7, 4.4, 5.6], "spread": [1.3, 1.0, 0.9, 0.7]}, "log10_rate_of_first_reaching_its_product_per_site_per_second": {"r²SCAN+rVV10": [1.8, 3.7, 4.1, 4.1], "rev-vdW-DF2": [4.2, 4.1, 4.1, 4.1], "optB88-vdW": [3.1, 4.1, 4.1, 4.1], "spread": [2.4, 0.4, 0.0, 0.0]}, "log10_rate_per_site_per_second": {"r²SCAN+rVV10": [1.7, 2.1, 1.7, 1.4], "rev-vdW-DF2": [4.2, 4.1, 3.9, 3.6], "optB88-vdW": [2.7, 2.3, 1.8, 1.5], "spread": [2.5, 2.0, 2.2, 2.2]}}]}, "notes_on_the_results": {"doubts": ["The face has rearranged under the bound molecule, in that 1 of its Ta–N bonds parted. The binding includes that, and no barrier to it was searched for.", "The single point of the surface alone has a force of 0.10 eV/Å, where the run that made its structure had 0.03. That run had no spin, and the single point has moments."]}, "run_times": ["placing of the adsorbate's starts, by geometry alone: 3 s on 4 vCPUs (AMD EPYC).", "relaxations with a learned potential, and not DFT, 2 runs (102 atoms): 1 to 36 s each on one shared H100.", "anneals by molecular dynamics, and relaxations with a learned potential, and not DFT, 2 runs (102 atoms): 26 to 38 s each on one shared H100.", "search for poses with the learned potential PET-MAD-S 1.6.0 and D3 (102 atoms): 714 s on 16 vCPUs (AMD EPYC).", "r²SCAN+rVV10 relaxation, with the learned potential PET-MAD choosing the steps (96 atoms): 373 s on 16 vCPUs (AMD EPYC).", "r²SCAN+rVV10 single point, with a search for lower electronic states, 4 runs (96 to 102 atoms): 2,322 to 12,488 s each on 32 vCPUs (AMD EPYC, Intel Xeon).", "r²SCAN+rVV10 relaxation of a molecule in the DFT code, with the learned potential PET-MAD choosing the steps (6 atoms): 102 s on 8 vCPUs (AMD EPYC).", "r²SCAN+rVV10 single point of a molecule in the DFT code, with a search for lower electronic states (6 atoms): 49 s on 8 vCPUs (AMD EPYC).", "r²SCAN+rVV10 relaxation, with the learned potential PET-MAD choosing the steps, 7 runs (102 atoms): 2,557 to 13,642 s each on 32 vCPUs (AMD EPYC, Intel Xeon).", "search for the step's paths with the learned potential PET-MAD and D3(BJ) (102 atoms): 2,664 s on 16 vCPUs (AMD EPYC).", "r²SCAN+rVV10 search for saddles and their ends in the DFT code, with the learned potential PET-MAD choosing the steps (102 atoms): 55,794 s on 32 vCPUs (Intel Xeon).", "search for the lowest product with the learned potential PET-MAD and D3(BJ) (102 atoms): 364 s on 16 vCPUs (AMD EPYC).", "r²SCAN+rVV10 search near a path's top in the DFT code, with the learned potential PET-MAD choosing the steps (102 atoms): 6,107 s on 32 vCPUs (AMD EPYC).", "rev-vdW-DF2 single point, with a search for lower electronic states, 4 runs (96 to 102 atoms): 455 to 1,225 s each on 32 vCPUs (AMD EPYC, Intel Xeon).", "optB88-vdW single point, with a search for lower electronic states, 4 runs (96 to 102 atoms): 409 to 707 s each on 32 vCPUs (AMD EPYC).", "RPBE single point, with a search for lower electronic states, 4 runs (96 to 102 atoms): 364 to 3,112 s each on 32 vCPUs (AMD EPYC, Intel Xeon).", "rev-vdW-DF2 single point of a molecule in the DFT code, with a search for lower electronic states (6 atoms): 35 s on 8 vCPUs (AMD EPYC).", "optB88-vdW single point of a molecule in the DFT code, with a search for lower electronic states (6 atoms): 52 s on 8 vCPUs (AMD EPYC).", "RPBE single point of a molecule in the DFT code, with a search for lower electronic states (6 atoms): 34 s on 8 vCPUs (Intel Xeon).", "r²SCAN+rVV10 force constants by finite differences in the DFT code, 6 runs (102 atoms): 3,133 to 10,501 s each on 32 vCPUs (AMD EPYC, Intel Xeon).", "r²SCAN+rVV10 force constants by finite differences in the DFT code, 2 runs (96 atoms): 1,159 to 1,860 s each on 16 vCPUs (Intel Xeon).", "r²SCAN+rVV10 force constants by finite differences in the DFT code (6 atoms): 429 s on 8 vCPUs (AMD EPYC)."]}